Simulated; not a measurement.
{"subject": "A step of wet etching: the Si–H bond of Si(SiH₃)₂F–H, attacked in water by peracetic acid, as an oxidant, with 3 further water molecules", "context": "The cluster is a free molecule that stands for one site of silicon, with no lattice to hold it. The etchant is met in mixtures of HF, H₂O₂ and acetic acid. Clusters and etchants are crossed systematically, so this needn't be a workable etch, and one step's rate isn't a film's etch rate.", "cluster_smiles": "F[Si:1]([SiH3])([SiH3])[H:2]", "etchant_smiles": "[OH:3][O:4]C(C)=O", "numbered_atoms": "1 is the centre, 2 leaves it, and 3 or an atom like it attacks, and parts from 4. Protons on N, O, S and halogens are free to move, so the names are of the starting forms.", "total_charge": 0, "method": {"search": "A learned potential (OrbMol-v2), with a correction for the solvent that we fitted to DFT, searched at random for the complexes, intermediates and saddles, with protons passing directly or by way of the other molecules. It kept only paths on which the named etchant breaks the named bond, though a water may bind the centre too, and which leave the cluster's other bonds whole. So an attack by another of the molecules, on another bond or on a capping group may be faster. Most of that search ran on a quicker network that we taught to copy the potential, which then refined the lowest. All structures are closed shells, so no path by way of radicals, or of the solid's own electrons and holes, was searched.", "structures_and_vibrations": "B3LYP-D4 in PySCF, in a C-PCM continuum of water with SMD's radii (but at least 2 Å for metals), then converged the lowest candidates, followed each saddle downhill to both its ends by relaxations in short steps, and gave the vibrations, by differences of its forces. Its basis is def2-SVP on H to F, and def2-TZVP on heavier atoms without the main groups' f functions, with diffuse functions on N, chalcogens and halogens. Every structure, vibration and energy here is from DFT or beyond. ", "energies": "Final energies are single points by PySCF, in the def2-TZVPD basis with density fitting, in SMD's continuum of water at 25 °C, with SMD18's radii for Br and I and at least 2 Å for each metal. Elements past Kr have def2's scalar-relativistic core potentials, and there is no other relativity, no spin–orbit coupling and no counterpoise correction. The second continuum is C-PCM, with 1.2 times the van der Waals radii (1.32 Å for H, and at least 2.4 Å for metals) and no surface tensions. The values in a vacuum are on the same structures. There most ions with two or more negative charges don't bind their last electrons, which only the basis holds in. CCSD(T) is a composite estimate of its basis limit in a vacuum, with ωB97M-V's solvation energy added: Hartree–Fock in quadruple zeta, MP2's correlation extrapolated from triple and quadruple zeta (both by PySCF), and Psi4's DLPNO-CCSD(T) less its local MP2 in triple zeta, with its normal cut-offs, but for a tight one on pairs and looser ones on triples. The bases are jun-cc-pV(n+d)Z for H, B to F and Al to Cl, cc-pwCVnZ for the d block, and aug-cc-pwCVnZ less its highest diffuse shell for the heavier p block, with core potentials from Cu on. The d block's outer cores and the heavier p block's d shells are correlated, and other cores are frozen. On 14 small reactions of ours, the local approximation was 0.014 eV (0.6% of their mean size) from canonical CCSD(T) on average, and at most 0.04 eV (3%), and bound every complex a little too weakly.", "charges_and_bond_orders": "Charges, Wiberg's bond orders (both in intrinsic atomic orbitals) and frontier levels are ωB97M-V's in SMD. Atoms are numbered by their lines in that point's own structure, and angles are in degrees.", "free_energies": "A free energy adds to each method's energy the zero-point and thermal terms of a rigid rotor and harmonic oscillator, with Grimme's free-rotor entropy for soft modes, at 1 mol/L. Each state is the lowest arrangement that was found for it, with no symmetry number or entropy of conformers, so values are for one bond. Changes of conformer and of hydrogen bonds, the moves of protons away from an intermediate's centre or within the reactants' and products' complexes, and a metal's uptake of water are all taken to be fast.", "barriers_and_rates": "The barrier is the largest rise in free energy along the path, from the separate reactants, their complex, or any intermediate that is reached before that rise's top. B3LYP-D4, with estimated thermal terms, judges which minima off the path are so reached. But where such a minimum seemed deep enough to raise the barrier, and its way in lay within about 30 kJ/mol of that top, ωB97M-V at 25 °C settles it for all methods. Every method's barrier is along the path that is lowest by ωB97M-V, which needn't be its own lowest. Rates are Eyring's, with no tunnelling or recrossing. The continuum is that of pure water at 25 °C at every temperature, which is a rough stand-in for a hot or concentrated bath, and its own entropy is counted in the energy. Bringing molecules together costs a gas's entropy here, so a barrier from the separate reactants probably grows too fast with temperature, by roughly 15 kJ/mol in 100 K, and these rates give no reliable activation energy."}, "known_errors": "These calculations missed their check against measurements, in every method. On 31 measured rates of molecules in water, ωB97M-V's barriers are 13 kJ/mol (17%) off on average, which is over a hundredfold in rate. It orders 49 of 53 clearly different pairs of molecules' rates rightly, but its differences are about as far off as the measured ones are large. Against 19 etch rates of Si, Ge and their compounds, each taken as one site's barrier, it's 27 kJ/mol (30%) off, and orders only 16 of 21 clear pairs rightly, so it doesn't predict selectivities. Its 22 activation energies are 30 kJ/mol (51%) too low on average. No molecule tested an oxidation, fluoride's attack on Si, or any bond of Si or Ge but Si–O, and nothing tested HfO₂, ZrO₂, a low-k film or any III–V compound but AlN. For Si–Si and Si–H bonds, ωB97M-V's barriers are 4 kJ/mol (5%) off on average against five etch rates of silicon, in baths with no oxidant. In our oxidations by peroxides, ωB97M-V is on average 14 kJ/mol (about 12% of the barrier) above CCSD(T) at 100 highest saddles whose O–O is over 1.7 Å, by up to 49, but on average level with it at 292 shorter ones. So a barrier with a long O–O is probably too high, and its choice between two mechanisms with unlike O–O lengths is unreliable. The products' complex is the lowest oxidised form that was found, which may lie further steps beyond the last saddle. In our own tests, three new searches in place of the one, with an earlier and less thorough way of following them up, moved 102 barriers by 4 kJ/mol (6%) on average, 13 of them by over 10, and by at most 26. Converging and vibrating the structures again in a triple-zeta basis on every atom moved 21 smaller cases' barriers by 1.2 kJ/mol (1.4%) on average, and by at most 4. The forces leave out the grid's response. Adding it, on a finer grid, moved 34 structures' free energies by 0.3 kJ/mol on average (0.4% of a typical barrier), and by at most 3.", "separate_reactants": {"about": "The zero of every level is the cluster alone at 1 mol/L, and the etchant together with its waters at 1 mol/L, each in the continuum.", "cluster": {"centre": "Si2", "centre's_charge": 0.74, "centre's_neighbours": [{"atoms": "Si2–H5", "group": "H, which leaves", "length_ang": 1.486, "bond_order": 0.92, "charge": -0.14}, {"atoms": "Si2–F1", "group": "F", "length_ang": 1.648, "bond_order": 0.59, "charge": -0.6, "hydrogen_bonds_accepted": 0, "angle_from_the_leaving_atom": 106}, {"atoms": "Si2–Si3", "group": "SiH₃", "length_ang": 2.352, "bond_order": 0.97, "charge": 0.37, "angle_from_the_leaving_atom": 111}, {"atoms": "Si2–Si4", "group": "SiH₃", "length_ang": 2.352, "bond_order": 0.97, "charge": 0.37, "angle_from_the_leaving_atom": 110}], "highest_filled_eV": -9.706, "lowest_empty_eV": 0.716}, "etchant_with_its_waters": {"molecules": "C₂H₄O₃ + 3 H₂O", "highest_filled_eV": -11.032}}, "mechanism": "oxidation in several steps", "lowest_path_found": [{"point": "the reactants' complex", "molecules": "C₂H₄O₃ + Si₃H₇F + 3 H₂O", "free_energy_at_25_C_kJ_per_mol": {"ωB97M-V": 23.0, "PBE0-D3(BJ)": 26.7, "r²SCAN-D4": 24.9, "LC-ωPBE-D3(BJ)": 24.3, "ωB97M-V in C-PCM": 26.4}, "energy_without_thermal_terms_by_ωB97M-V_kJ_per_mol": -31.8, "centre": "Si2", "centre's_charge": 0.72, "centre's_neighbours": [{"atoms": "Si2–H5", "group": "H, which leaves", "length_ang": 1.483, "bond_order": 0.92, "charge": -0.15}, {"atoms": "Si2–F1", "group": "F", "length_ang": 1.663, "bond_order": 0.56, "charge": -0.61, "hydrogen_bonds_accepted": 0, "angle_from_the_leaving_atom": 103}, {"atoms": "Si2–Si3", "group": "SiH₃", "length_ang": 2.352, "bond_order": 0.97, "charge": 0.37, "angle_from_the_leaving_atom": 113}, {"atoms": "Si2–Si4", "group": "SiH₃", "length_ang": 2.352, "bond_order": 0.97, "charge": 0.37, "angle_from_the_leaving_atom": 113}]}, {"point": "saddle 1", "what": "Between the two ends of its descents, Si2–O6 forms, H24 moves from O6 to O13 and H29 moves from O13 to O12.", "unstable_mode_per_cm": "506i", "that_mode_mostly_changes": ["O13–H29", "O12–H29"], "free_energy_at_25_C_kJ_per_mol": {"ωB97M-V": 41.4, "PBE0-D3(BJ)": 39.1, "r²SCAN-D4": 31.0, "LC-ωPBE-D3(BJ)": 39.6, "ωB97M-V in C-PCM": 52.2}, "energy_without_thermal_terms_by_ωB97M-V_kJ_per_mol": -11.5, "centre": "Si2", "centre's_charge": 0.76, "centre's_neighbours": [{"atoms": "Si2–H5", "group": "H, which leaves", "length_ang": 1.49, "bond_order": 0.89, "charge": -0.17}, {"atoms": "Si2–F1", "group": "F", "length_ang": 1.744, "bond_order": 0.44, "charge": -0.67, "hydrogen_bonds_accepted": 0, "angle_from_the_leaving_atom": 93}, {"atoms": "Si2–Si3", "group": "SiH₃", "length_ang": 2.359, "bond_order": 0.95, "charge": 0.34, "angle_from_the_leaving_atom": 120}, {"atoms": "Si2–Si4", "group": "SiH₃", "length_ang": 2.355, "bond_order": 0.95, "charge": 0.34, "angle_from_the_leaving_atom": 119}, {"atoms": "Si2–O6", "group": "O(O)", "length_ang": 1.979, "bond_order": 0.36, "charge": -0.5, "hydrogen_bonds_accepted": 1, "angle_from_the_leaving_atom": 78}], "other_changing_bonds": [{"atoms": "O6–H24", "length_ang": 1.551, "bond_order": 0.17}, {"atoms": "O12–H29", "length_ang": 1.189, "bond_order": 0.44}, {"atoms": "O13–H24", "length_ang": 1.022, "bond_order": 0.67}, {"atoms": "O13–H29", "length_ang": 1.229, "bond_order": 0.4}]}, {"point": "intermediate 1", "what": "an adduct", "molecules": "Si₃C₂H₁₀O₃F⁻ + H₃O⁺ + 2 H₂O", "free_energy_at_25_C_kJ_per_mol": {"ωB97M-V": 37.9, "PBE0-D3(BJ)": 38.9, "r²SCAN-D4": 33.4, "LC-ωPBE-D3(BJ)": 39.0, "ωB97M-V in C-PCM": 52.1}, "energy_without_thermal_terms_by_ωB97M-V_kJ_per_mol": -17.7, "centre": "Si2", "centre's_charge": 0.76, "centre's_neighbours": [{"atoms": "Si2–H5", "group": "H, which leaves", "length_ang": 1.489, "bond_order": 0.89, "charge": -0.17}, {"atoms": "Si2–F1", "group": "F", "length_ang": 1.749, "bond_order": 0.43, "charge": -0.67, "hydrogen_bonds_accepted": 0, "angle_from_the_leaving_atom": 94}, {"atoms": "Si2–Si3", "group": "SiH₃", "length_ang": 2.354, "bond_order": 0.95, "charge": 0.34, "angle_from_the_leaving_atom": 121}, {"atoms": "Si2–Si4", "group": "SiH₃", "length_ang": 2.359, "bond_order": 0.95, "charge": 0.34, "angle_from_the_leaving_atom": 120}, {"atoms": "Si2–O6", "group": "O(O)", "length_ang": 1.981, "bond_order": 0.36, "charge": -0.49, "hydrogen_bonds_accepted": 1, "angle_from_the_leaving_atom": 80}]}, {"point": "saddle 2", "what": "Between the two ends of its descents, H5–O6 forms, Si2–H5 breaks, O6–O7 breaks and H20 moves from O13 to O10.", "unstable_mode_per_cm": "563i", "that_mode_mostly_changes": ["H5–O6", "O6–O7"], "free_energy_at_25_C_kJ_per_mol": {"ωB97M-V": 87.1, "PBE0-D3(BJ)": 71.3, "r²SCAN-D4": 40.8, "LC-ωPBE-D3(BJ)": 102.2, "ωB97M-V in C-PCM": 103.3}, "energy_without_thermal_terms_by_ωB97M-V_kJ_per_mol": 32.7, "centre": "Si2", "centre's_charge": 0.87, "centre's_neighbours": [{"atoms": "Si2–H5", "group": "H, which leaves", "length_ang": 1.591, "bond_order": 0.59, "charge": -0.18}, {"atoms": "Si2–F1", "group": "F", "length_ang": 1.728, "bond_order": 0.44, "charge": -0.61, "hydrogen_bonds_accepted": 1, "angle_from_the_leaving_atom": 161}, {"atoms": "Si2–Si3", "group": "SiH₃", "length_ang": 2.353, "bond_order": 0.93, "charge": 0.31, "angle_from_the_leaving_atom": 93}, {"atoms": "Si2–Si4", "group": "SiH₃", "length_ang": 2.354, "bond_order": 0.93, "charge": 0.32, "angle_from_the_leaving_atom": 93}, {"atoms": "Si2–O6", "group": "O(O)", "length_ang": 1.728, "bond_order": 0.63, "charge": -0.54, "hydrogen_bonds_accepted": 0, "angle_from_the_leaving_atom": 66}], "other_changing_bonds": [{"atoms": "H5–O6", "length_ang": 1.806, "bond_order": 0.16}, {"atoms": "O6–O7", "length_ang": 1.644, "bond_order": 0.72}]}, {"point": "the products' complex", "molecules": "Si₃H₇OF + C₂H₄O₂ + 3 H₂O", "free_energy_at_25_C_kJ_per_mol": {"ωB97M-V": -421.4, "PBE0-D3(BJ)": -418.6, "r²SCAN-D4": -415.8, "LC-ωPBE-D3(BJ)": -424.1, "ωB97M-V in C-PCM": -412.5}, "energy_without_thermal_terms_by_ωB97M-V_kJ_per_mol": -484.7, "centre": "Si2", "centre's_charge": 1.12, "centre's_neighbours": [{"atoms": "Si2–H5", "group": "H(O), which leaves", "length_ang": 2.331, "bond_order": 0, "charge": 0.39}, {"atoms": "Si2–F1", "group": "F", "length_ang": 1.643, "bond_order": 0.59, "charge": -0.6, "hydrogen_bonds_accepted": 0}, {"atoms": "Si2–Si3", "group": "SiH₃", "length_ang": 2.354, "bond_order": 0.94, "charge": 0.33}, {"atoms": "Si2–Si4", "group": "SiH₃", "length_ang": 2.364, "bond_order": 0.93, "charge": 0.33}, {"atoms": "Si2–O6", "group": "OH", "length_ang": 1.642, "bond_order": 0.8, "charge": -0.89, "hydrogen_bonds_accepted": 1}]}], "barrier": {"at_25_C_kJ_per_mol": {"ωB97M-V": 87.1, "PBE0-D3(BJ)": 71.3, "r²SCAN-D4": 40.8, "LC-ωPBE-D3(BJ)": 102.2, "ωB97M-V in C-PCM": 103.3}, "range_over_the_methods_kJ_per_mol": 62.5, "that_range_as_percent_of_ωB97M-V's_barrier": 72, "by_ωB97M-V_it_runs": "from the separate reactants to saddle 2", "its_parts_by_ωB97M-V_kJ_per_mol": {"energy_in_a_vacuum": 85.5, "the_continuum": -52.7, "zero_point_energy": -0.1, "thermal_enthalpy": -0.3, "minus_T_times_entropy": 54.8}, "the_same_rise_by_the_structures'_B3LYP-D4_kJ_per_mol": 76.7}, "rates": [{"celsius": 25, "barrier_by_ωB97M-V_kJ_per_mol": 87.1, "log10_of_the_rate_per_second_with_1_mol_per_L_of_etchant": {"ωB97M-V": -2.5, "PBE0-D3(BJ)": 0.3, "r²SCAN-D4": 5.6, "LC-ωPBE-D3(BJ)": -5.1, "ωB97M-V in C-PCM": -5.3}, "log10_of_the_dilute_rate_constant_from_the_separate_reactants_by_ωB97M-V_L_per_mol_s": -2.5}, {"celsius": 80, "barrier_by_ωB97M-V_kJ_per_mol": 97.6, "log10_of_the_rate_per_second_with_1_mol_per_L_of_etchant": {"ωB97M-V": -1.6, "PBE0-D3(BJ)": 0.8, "r²SCAN-D4": 5.3, "LC-ωPBE-D3(BJ)": -3.8, "ωB97M-V in C-PCM": -4.0}}], "net_reaction": {"about": "That bond's reaction with the neutral reagent, between separate molecules in the continuum with no explicit water, each at 1 mol/L but for water, which is pure. The path's own products may differ from these, as by taking up water. Against eight measured equilibria, ωB97M-V's net reactions are 28 kJ/mol (109%) too favourable for the four in which HF replaces a borate's OH, and 6 (47%) off on average for the rest.", "smiles": "CC(=O)OO + F[SiH]([SiH3])[SiH3] >> CC(=O)O + O[Si](F)([SiH3])[SiH3]", "free_energy_at_25_C_kJ_per_mol": {"ωB97M-V": -436.0, "PBE0-D3(BJ)": -426.4, "r²SCAN-D4": -422.7, "LC-ωPBE-D3(BJ)": -437.2, "CCSD(T)": -444.0, "ωB97M-V in C-PCM": -431.6}, "energy_without_thermal_terms_by_ωB97M-V_kJ_per_mol": -445.2}, "other_saddles_or_held_points": {"about": "These are the structures' own B3LYP-D4 energies, with no thermal terms, above the reactants' complex. None is on the paths above.", "list": [{"between": ["the reactants' complex", "the products' complex"], "is_a_saddle": true, "energy_kJ_per_mol": 76.4, "changing_bonds_ang": ["Si–H 1.57", "H–O 1.68", "O–O 1.71", "O–H 1.56", "O–H 1.02"]}]}, "starts_in_the_search": 7539, "series": ["Si–H, with F or SiH₃ on the centre, in which what changes is the number of SiH₃ groups on the centre", "MF–H with two M′H₃ groups, in which what changes is the elements M and M′", "Si(SiH₃)₂F–H with each etchant"], "structures_ang": {"the separate cluster": ["F -0.343 1.756 -1.430", "Si 0.253 0.349 -0.811", "Si -1.535 -1.158 -0.560", "Si 1.355 0.847 1.206", "H 1.220 -0.153 -1.822", "H -0.989 -2.445 -0.057", "H -2.519 -0.628 0.420", "H -2.216 -1.387 -1.861", "H 1.949 -0.410 1.734", "H 0.391 1.387 2.200", "H 2.435 1.843 0.982"], "the reactants' complex": ["F -2.635 -3.229 -0.756", "Si -1.679 -1.878 -0.598", "Si -2.606 -0.276 -2.049", "Si 0.503 -2.591 -1.108", "H -1.848 -1.523 0.832", "O -0.203 0.233 -0.019", "O 0.420 1.088 -0.975", "C 1.751 1.217 -0.769", "C 2.372 2.036 -1.858", "O 2.337 0.711 0.165", "O 1.591 -0.712 2.474", "O -0.314 0.707 3.830", "O -1.342 1.835 1.615", "H -3.782 -0.848 -2.760", "H -3.051 0.923 -1.293", "H -1.611 0.145 -3.067", "H 1.298 -2.775 0.135", "H 1.194 -1.602 -1.974", "H 0.458 -3.892 -1.830", "H -2.305 1.720 1.606", "H 3.041 2.780 -1.402", "H 1.618 2.527 -2.485", "H 2.980 1.359 -2.480", "H -0.680 0.895 0.609", "H 1.736 -0.248 1.621", "H 0.144 1.314 4.430", "H 0.404 0.184 3.389", "H 1.244 -1.582 2.223", "H -1.033 1.481 2.493"], "saddle 1": ["F -2.544 -2.767 -0.747", "Si -1.483 -1.405 -0.499", "Si -2.493 -0.067 -2.159", "Si 0.472 -2.614 -1.010", "H -1.883 -1.256 0.928", "O -0.360 0.122 0.069", "O 0.310 0.780 -1.018", "C 1.626 0.927 -0.817", "C 2.282 1.583 -1.994", "O 2.204 0.557 0.190", "O 1.477 -0.678 2.547", "O -0.142 0.994 3.674", "O -1.218 1.898 1.711", "H -3.855 -0.561 -2.509", "H -2.630 1.356 -1.739", "H -1.703 -0.073 -3.423", "H 1.143 -3.064 0.245", "H 1.473 -1.814 -1.766", "H 0.191 -3.836 -1.815", "H -2.186 1.845 1.780", "H 2.913 0.830 -2.492", "H 2.934 2.391 -1.632", "H 1.548 1.974 -2.709", "H -0.936 1.225 0.996", "H 1.628 -0.294 1.650", "H 0.517 0.318 3.280", "H 0.385 1.674 4.128", "H 1.031 -1.524 2.389", "H -0.700 1.477 2.743"], "intermediate 1": ["F -3.117 1.043 2.598", "Si -1.816 0.824 1.451", "Si -3.316 0.956 -0.359", "Si -1.243 -1.304 2.293", "H -1.078 2.030 1.916", "O -0.268 0.798 0.215", "O -0.303 -0.392 -0.591", "C 0.086 -0.202 -1.862", "C -0.058 -1.466 -2.655", "O 0.487 0.863 -2.296", "O 2.924 1.913 -1.320", "O 3.013 -1.481 1.126", "O 2.145 0.952 0.937", "H -4.309 -0.155 -0.289", "H -2.691 0.906 -1.708", "H -4.098 2.224 -0.282", "H 0.197 -1.645 2.135", "H -1.566 -1.411 3.744", "H -2.021 -2.375 1.607", "H 2.554 1.363 0.095", "H -0.287 -2.329 -2.018", "H -0.877 -1.318 -3.377", "H 0.870 -1.638 -3.219", "H 1.131 0.874 0.713", "H 2.091 1.694 -1.790", "H 2.300 -2.024 1.503", "H 3.758 -1.586 1.740", "H 2.984 2.882 -1.339", "H 2.509 0.005 1.031"], "saddle 2": ["F -1.609 -0.214 -0.182", "Si -1.234 -1.141 1.228", "Si 0.054 0.476 2.352", "Si -3.443 -1.339 2.016", "H -0.708 -2.320 2.156", "O -0.489 -2.441 0.368", "O -0.433 -2.346 -1.272", "C 0.512 -1.548 -1.692", "C 0.482 -1.326 -3.181", "O 1.329 -0.997 -0.947", "O -0.614 2.106 -1.228", "O 3.176 2.436 0.616", "O 1.852 1.482 -1.380", "H -0.183 0.354 3.819", "H -0.244 1.885 1.970", "H 1.514 0.265 2.132", "H -4.327 -0.188 1.675", "H -4.094 -2.565 1.469", "H -3.439 -1.475 3.501", "H 1.780 0.476 -1.262", "H -0.107 -2.091 -3.700", "H 0.019 -0.340 -3.353", "H 1.511 -1.298 -3.564", "H 0.876 1.815 -1.305", "H -1.023 1.301 -0.841", "H 3.139 1.822 1.369", "H 4.122 2.541 0.423", "H -0.803 2.818 -0.596", "H 2.385 1.853 -0.590"], "the products' complex": ["F -3.481 -0.631 -1.272", "Si -1.956 -0.631 -0.661", "Si -0.721 -2.175 -1.939", "Si -2.176 -1.132 1.639", "H -1.147 1.503 -0.187", "O -1.348 0.868 -0.938", "O 1.049 0.542 2.033", "C 1.754 -0.183 1.328", "C 2.116 -1.590 1.703", "O 2.246 0.202 0.169", "O 0.341 1.769 -2.925", "O 1.722 2.606 -0.686", "O -0.549 2.465 0.992", "H 0.659 -2.251 -1.395", "H -1.342 -3.524 -1.869", "H -0.661 -1.739 -3.359", "H -3.362 -2.013 1.816", "H -2.366 0.103 2.441", "H -0.973 -1.856 2.118", "H -0.321 1.378 -2.310", "H 1.617 -2.276 1.000", "H 1.790 -1.813 2.726", "H 3.200 -1.742 1.600", "H 0.764 1.008 -3.353", "H 1.318 2.383 -1.561", "H 0.963 2.904 -0.147", "H 2.004 1.160 -0.087", "H -1.168 2.838 1.637", "H 0.027 1.829 1.486"]}, "run_times": ["search by a learned potential (OrbMol-v2) plus a model of solvation (29 atoms): 737 s on 32 vCPUs (AMD EPYC).", "convergence of saddles, with the descents to their ends, by B3LYP-D4 in C-PCM water, in PySCF, 3 runs (29 atoms): 1,081 to 2,400 s each on 8 vCPUs (AMD EPYC, Intel Xeon).", "relaxation of the lowest candidates by B3LYP-D4 in C-PCM water, in PySCF, 3 runs (29 atoms): 373 to 659 s each on 8 vCPUs (AMD EPYC, Intel Xeon).", "vibrations by B3LYP-D4 in C-PCM water, in PySCF, 5 runs (29 atoms): 520 to 762 s each on 32 vCPUs (AMD EPYC).", "search by a learned potential (OrbMol-v2) plus a model of solvation, 3 runs (11 to 18 atoms): 21 to 634 s each on 16 vCPUs (AMD EPYC, Intel Xeon).", "relaxation of the lowest candidates by B3LYP-D4 in C-PCM water, in PySCF, 5 runs (8 to 18 atoms): 19 to 246 s each on 4 vCPUs (AMD EPYC).", "vibrations by B3LYP-D4 in C-PCM water, in PySCF, 4 runs (8 to 12 atoms): 50 to 212 s each on 4 vCPUs (AMD EPYC).", "vibrations by B3LYP-D4 in C-PCM water, in PySCF (18 atoms): 214 s on 16 vCPUs (AMD EPYC).", "search by a learned potential (OrbMol-v2) plus a model of solvation, 2 runs (8 to 9 atoms): 22 to 279 s each on 4 vCPUs (AMD EPYC).", "def2-TZVPD single points in PySCF, in four functionals in SMD water, and in ωB97M-V also in C-PCM and a vacuum, 5 runs (29 atoms): 555 to 740 s each on 8 vCPUs (AMD EPYC).", "def2-TZVPD single points in PySCF, in four functionals in SMD water, and in ωB97M-V also in C-PCM and a vacuum, 5 runs (8 to 18 atoms): 44 to 325 s each on 4 vCPUs (AMD EPYC)."]}